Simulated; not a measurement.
{"formula": "Sr2IrTaO6", "space_group": "Fm-3m", "property": "Bader charges", "method": {"name": "r²SCAN, with Bader's analysis of the density", "program": "our DFT code", "known_error": "In our tests on over 100 crystals, our DFT code's and VASP's mean charges of an element differed by 0.01 e in the median, and by about 0.3 e at most, in perchlorates, where our DFT code's match a calculation with all the electrons."}, "notes": ["A Bader charge is not an oxidation state: in a salt it's usually smaller, and in an alloy it also counts how the atoms share the space.", "Our own script averages the atoms' charges, and gives any maximum of the density on a bond between two like atoms of a non-metal or metalloid to those atoms.", "The values leave out spin–orbit coupling.", "The remaining notes are on the crystal's structure and ground state.", "In our tests on compounds of Rh, Ir, Pd, Pt or Au with oxygen or a halogen, the gap in r²SCAN was typically 30 to 50% narrower than HSE06's, which may itself be too wide.", "With spin–orbit coupling a gap in r²SCAN is usually too narrow, so it needn't be nearer the real one than the gap without."], "values": {"mean_charges_e": {"Sr": 1.65, "Ir": 1.55, "Ta": 2.92, "O": -1.3}, "mean_basin_volumes_Å3": {"Sr": 16.1, "Ir": 12.5, "Ta": 8.7, "O": 12.3}}, "structure": {"cell": {"a": 7.981}, "sites": [["Sr", "8c", 0.25, 0.25, 0.25], ["Ir", "4a", 0, 0, 0], ["Ta", "4b", 0.5, 0.5, 0.5], ["O", "24e", 0.2537, 0, 0]], "relaxed_in": "r²SCAN", "starting_structure": "a calculated one from the Alexandria database"}, "ground_state": {"method": "r²SCAN", "program": "our DFT code", "energy_above_hull_meV_per_atom": 21, "magnetic_order": "none"}, "run_times": {"this_property": ["Our DFT code, r²SCAN single point with Bader charges (10 atoms, 7×7×7 k-mesh): 10 s on 4 vCPUs (AMD EPYC)."]}}